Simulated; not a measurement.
{"what": "The least recoil energy that knocks GeF off a surface, as in sputtering and in the ion step of plasma atomic layer etching", "surface": "bare Ge(100), with buckled dimers (p(2×2)), then modified (added HF: 6 in the cell, or 4.7 per nm²)", "kick": "It's given to the group GeF, led by its Ge, along the outward normal. All its atoms get the same velocity, whereas a real collision usually hits one. Of a recoil of the Ge alone, only 79% would be the motion of the group as a whole, so its threshold could be quite different.", "series": "Other records change the material, its ending, the modifier, its coverage, the kicked atoms or the angle.", "method": "Born–Oppenheimer molecular dynamics in plane-wave PAW DFT, with r²SCAN in VASP, a cutoff of 400 eV and no dipole correction. It has a shifted 2×2 mesh, Gaussian smearing of 0.08 eV, whose free energy it follows, and the PAW files F, Ge and H.", "search": "The kicked atoms are given one common velocity, and the rest start still, at 0 K. Velocity Verlet moves them on VASP's forces, with no thermostat and a time step that keeps each move under about 0.1 Å. As bonds stretch, the electrons are solved again from spin-polarised starts, and a lower state is taken. A trial near the threshold then goes back to about where that state became the lower. The energy that it still gains is added to the outward motion of the kicked atoms and their ligands. A trial ends once the leading atom has turned back, or has come clear, with whatever it carries, by 2.5 Å more than the covalent radii's sum and at least 4 Å, or by 0.8 Å less once it's over the whole slab and pulled by under 0.2 eV/Å. One that does neither in 1.6 ps or 700 steps, or that nears the slab's next image, counts as not leaving. One that is clear counts as leaving if it has energy to spare. That is its kinetic energy along the normal, less the binding that remains and the numerical drift of the total energy, of which a hot molecule, or one with atoms that weren't kicked, is charged only its rise's share. The binding comes from the slab and the fragment calculated apart, each neutral and as it stands. Kicks are tried until one that takes it off and one that doesn't lie within 6%. That assumes that a stronger kick never does less, which can fail where the atom runs into others or can take them with it. Where that seemed likely, a weaker kick was tried too.", "limits": "This is one site and one direction, and counts only the first flight. What leaves is taken to be neutral, and the electrons stay in their lowest state that was found. Their total spin is free to change, which a real flight may be too quick for, and would then cost more. There are no vibrations, which would spread the threshold, and no spin–orbit coupling, which would lower it for a heavy open-shell atom. It isn't the ion energy at which sputtering begins, since an ion passes on only part of its energy, and that has to be turned outwards.", "check_against_measurements": "Three thresholds in r²SCAN were checked against electron-beam damage. A threshold's largest part is the energy to free an atom, which was checked by 24 elements' cohesive energies, without zero-point or spin–orbit terms. In r²SCAN those are a mean of 0.36 eV (6%) off, and the differences between elements 0.51 eV (25%), of which 94% have the right sign. The three thresholds meet the marks that were set beforehand, but those differences miss theirs, of 20%, so a comparison between elemental solids is rough. Ge's own cohesive energy is 3.89 eV, 0.8% over its sublimation enthalpy at 298 K (CODATA, 1989). Its bonds to other elements weren't checked.", "slab": "F₆Ge₅₆H₂₂, over 128 Å². The slab was cut from the bulk crystal, with 7 atomic layers and an H-capped back. The lowest 2 layers and their H are held. Of the surface before its modification: The p(2×2) buckling stands in for the real face's closely related c(4×2). The modified layer is the lowest, in r²SCAN+rVV10 in our DFT code, of those that learned potentials proposed after 10,852 trial structures. A plasma leaves a layer that is less ordered, and often thicker. Its lattice is r²SCAN+rVV10's, from our DFT code. Its free atoms were relaxed in r²SCAN in VASP, to a largest force of 0.03 eV/Å.", "threshold_in_r²SCAN": {"eV": 3.84, "between_eV": [3.775, 3.907], "found": "as the middle of those two kicks, to within 1.7%", "the_Ge_leaves_just_above_it_as": "GeF₂"}, "the_kicked_atoms": {"about": "In r²SCAN, before the kick. Bonds are judged by distance, up to 1.25 times the covalent radii's sum, but none is counted between a compound's cations, and only one for an H on a non-metal. Bader's charges scatter by about 0.1 e between like atoms, and divide a bond between the host's own atoms unreliably.", "kicked_mass_Da": 91.6, "depth_of_the_Ge_under_the_highest_atom_Å": 1.73, "bonds_to_the_rest_Å": {"Ge–Ge": [2.43, 2.43], "Ge–F": [1.95, 2.05]}, "bonds_within_the_group_Å": {"Ge–F": [1.76]}, "Bader_charges_e": {"the_kicked_Ge": 1.25, "the_whole_group": 0.58, "mean_of_the_atoms_that_hold_it": {"F": -0.78, "Ge": 0.01}}, "the_slab's_gap_on_these_k_points_eV": 1.62}, "frozen_removal_energy": {"about": "The energy to take the kicked atoms far away with every atom frozen, theirs and the slab's, as single points on the r²SCAN structure. The slab and the free atoms are each neutral, and each the lowest that a few starting spins led to. The other methods start from r²SCAN's electronic states, and only rVV10 has long-range dispersion. Nothing relaxes, so it's more than a desorption energy.", "eV": {"r²SCAN": 5.28, "r²SCAN+rVV10": 5.55, "PBEsol": 5.15, "RPBE": 3.91, "HSE06": 5.39}, "the_methods": "agree that it costs energy", "spread_eV": 1.63, "spread_%_of_r²SCAN's": 30.9, "moments_in_r²SCAN_μB": {"free GeF": 1, "the slab that is left": 1.0}}, "trials_in_r²SCAN": [{"kick_eV": 3.523, "outcome": "the Ge turned back", "after_fs": 141, "steps_calculated": 94, "highest_rise_of_the_group's_centre_Å": 1.4, "gained_by_changes_of_spin_state_eV": 0.01, "drift_of_the_total_energy_%_of_the_kick": 0.5}, {"kick_eV": 3.775, "outcome": "the Ge turned back", "after_fs": 435, "steps_calculated": 304, "highest_rise_of_the_group's_centre_Å": 2.11, "gained_by_changes_of_spin_state_eV": 0.04, "drift_of_the_total_energy_%_of_the_kick": 0.5}, {"kick_eV": 3.907, "outcome": "GeF₂ leaves", "after_fs": 796, "steps_calculated": 531, "highest_rise_of_the_group's_centre_Å": 4.43, "kinetic_energy_along_the_normal_eV": 0.06, "binding_that_remains_eV": 0.02, "spare_eV": 0.03, "gained_by_changes_of_spin_state_eV": 0.02, "drift_of_the_total_energy_%_of_the_kick": 2.7}, {"kick_eV": 4.044, "outcome": "GeF₂ leaves", "after_fs": 459, "steps_calculated": 306, "highest_rise_of_the_group's_centre_Å": 4.67, "kinetic_energy_along_the_normal_eV": 0.26, "binding_that_remains_eV": 0.02, "spare_eV": 0.22, "gained_by_changes_of_spin_state_eV": 0.02, "drift_of_the_total_energy_%_of_the_kick": 2.7}, {"kick_eV": 4.548, "outcome": "GeF₂ leaves", "after_fs": 369, "steps_calculated": 246, "highest_rise_of_the_group's_centre_Å": 4.95, "kinetic_energy_along_the_normal_eV": 0.56, "binding_that_remains_eV": 0.04, "spare_eV": 0.5, "gained_by_changes_of_spin_state_eV": 0.04, "drift_of_the_total_energy_%_of_the_kick": 2.7}, {"kick_eV": 5.872, "outcome": "GeF₂ leaves", "after_fs": 226, "steps_calculated": 171, "highest_rise_of_the_group's_centre_Å": 4.6, "kinetic_energy_along_the_normal_eV": 1.46, "binding_that_remains_eV": 0.05, "spare_eV": 1.37, "gained_by_changes_of_spin_state_eV": 0.11, "drift_of_the_total_energy_%_of_the_kick": 2.2}, {"kick_eV": 7.698, "outcome": "GeF₂ leaves", "after_fs": 208, "steps_calculated": 153, "highest_rise_of_the_group's_centre_Å": 5.26, "kinetic_energy_along_the_normal_eV": 2.33, "binding_that_remains_eV": 0.03, "spare_eV": 2.24, "gained_by_changes_of_spin_state_eV": 0.01, "drift_of_the_total_energy_%_of_the_kick": 2.0}], "the_slowest_flight_that_left": {"about": "In r²SCAN, after the kick of 3.907 eV. The rise, the kinetic energy and the pull are along the normal, for the centre of mass of the kicked atoms with any ligands that hung on them, less any that have broken away. Their moment is that within the PAW spheres, which hold only part of it.", "columns": ["fs", "rise_Å", "kinetic_energy_eV", "the_cell's_potential_energy_eV", "pull_back_eV_per_Å", "moment_μB"], "rows": [[19.3, 0.53, 2.91, 0.96, 3.13, 0.0], [43.3, 1.02, 1.29, 2.28, 3.18, 0.0], [83.8, 1.51, 0.34, 2.96, 1.24, 0.0], [154.3, 2.01, 0.32, 3.22, -0.46, 0.0], [214.3, 2.51, 0.23, 3.22, 0.51, 0.0], [292.3, 3.01, 0.29, 2.99, -0.19, 0.0], [388.3, 3.5, 0.05, 3.13, -0.85, 0.0], [566.8, 4.0, 0.01, 3.24, 0.65, 0.0]], "hardest_pull_eV_per_Å": 3.37, "at_a_rise_of_Å": 0.83, "as_GeF₂_comes_clear": {"angle_from_the_normal_deg": 29, "kinetic_energy_of_its_sideways_motion_eV": 0.02, "kinetic_energy_of_its_rotation_and_vibration_eV": 0.24, "kinetic_energy_of_the_slab_eV": 0.38, "largest_move_of_an_atom_of_the_slab_Å": 0.34}}, "tests_of_the_method": {"The frozen removal energy in r²SCAN on a Γ-centred 3×3 mesh": {"eV": 5.25, "difference_eV": -0.03, "difference_%": -0.6}}, "structure": {"about": "In Å, with atoms counted from 0.", "cell": [[11.313, 0.0, 0.0], [0.0, 11.313, 0.0], [0.0, 0.0, 24.9]], "symbols": ["Ge", "Ge", "Ge", "Ge", "Ge", "Ge", "Ge", "Ge", "Ge", "Ge", "Ge", "Ge", "Ge", "Ge", "Ge", "Ge", "H", "H", "H", "H", "H", "H", "H", "H", "H", "H", "H", "H", "H", "H", "H", "H", "Ge", "Ge", "Ge", "Ge", "Ge", "Ge", "Ge", "Ge", "Ge", "Ge", "Ge", "Ge", "Ge", "Ge", "Ge", "Ge", "Ge", "Ge", "Ge", "Ge", "F", "H", "H", "F", "F", "H", "Ge", "Ge", "Ge", "Ge", "Ge", "Ge", "Ge", "Ge", "Ge", "Ge", "Ge", "Ge", "Ge", "Ge", "Ge", "Ge", "Ge", "Ge", "Ge", "Ge", "F", "H", "H", "F", "F", "H"], "positions": [[8.485, 5.657, 2.938], [0.0, 8.485, 2.938], [8.485, 0.0, 2.938], [0.0, 2.828, 2.938], [2.828, 5.657, 2.938], [5.657, 8.485, 2.938], [2.828, 0.0, 2.938], [5.657, 2.828, 2.938], [9.899, 4.243, 4.352], [1.414, 7.071, 4.352], [9.899, 9.899, 4.352], [1.414, 1.414, 4.352], [4.243, 4.243, 4.352], [7.071, 7.071, 4.352], [4.243, 9.899, 4.352], [7.071, 1.414, 4.352], [7.63, 4.815, 2.007], [9.34, 6.498, 2.007], [0.842, 9.34, 2.007], [10.472, 7.63, 2.007], [7.648, 10.459, 2.0], [9.322, 0.855, 2.0], [10.459, 1.992, 2.0], [0.855, 3.665, 2.0], [1.992, 4.802, 2.0], [3.665, 6.511, 2.0], [4.802, 7.648, 2.0], [6.511, 9.322, 2.0], [1.974, 10.472, 2.007], [3.683, 0.842, 2.007], [4.815, 1.974, 2.007], [6.498, 3.683, 2.007], [0.025, 5.632, 5.772], [2.834, 8.479, 5.751], [11.315, -0.001, 5.753], [2.802, 2.855, 5.768], [1.416, 4.241, 7.283], [4.245, 7.069, 7.171], [1.418, 9.894, 7.148], [4.24, 1.416, 7.101], [2.875, 5.703, 8.672], [5.611, 8.439, 8.672], [2.853, 0.021, 8.514], [5.635, 2.803, 8.515], [4.356, 4.253, 10.012], [7.061, 6.957, 10.01], [4.154, 9.914, 10.012], [7.057, 1.502, 10.011], [6.202, 5.112, 11.351], [8.525, 8.443, 11.257], [5.678, -0.02, 11.307], [7.962, 3.351, 11.327], [8.316, 8.627, 12.991], [8.36, 2.952, 12.762], [5.787, -0.13, 12.828], [7.081, 9.891, 11.089], [9.885, 7.098, 11.641], [5.791, 5.523, 12.776], [-5.632, -0.024, 5.772], [-2.823, 2.823, 5.751], [5.658, -5.658, 5.753], [-2.855, -2.802, 5.768], [-4.241, -1.416, 7.283], [-1.411, 1.412, 7.171], [-4.239, 4.238, 7.148], [-1.417, -4.241, 7.1], [-2.781, 0.046, 8.672], [-0.046, 2.782, 8.672], [-2.803, -5.636, 8.514], [-0.022, -2.854, 8.515], [-1.301, -1.404, 10.012], [1.405, 1.3, 10.01], [-1.502, 4.257, 10.012], [1.4, -4.154, 10.011], [0.545, -0.545, 11.351], [2.868, 2.787, 11.257], [0.021, -5.676, 11.307], [2.305, -2.306, 11.327], [2.659, 2.971, 12.991], [2.703, -2.704, 12.762], [0.13, -5.787, 12.828], [1.424, 4.234, 11.089], [4.228, 1.441, 11.641], [0.134, -0.134, 12.776]], "held_atoms": [0, 1, 2, 3, 4, 5, 6, 7, 8, 9, 10, 11, 12, 13, 14, 15, 16, 17, 18, 19, 20, 21, 22, 23, 24, 25, 26, 27, 28, 29, 30, 31], "kicked_atoms": [49, 52], "direction_of_the_kick": [0, 0, 1], "moves_of_over_0.2_Å_by_the_end_of_the_trial_at_3.907_eV": {"Ge 45": [0.25, 0.22, 0.07], "Ge 48": [0.01, 0.24, 0.03], "Ge 49": [1.19, -1.69, 5.14], "Ge 50": [0.19, -0.18, 0.11], "Ge 51": [-0.13, 0.07, 0.21], "F 52": [0.77, -1.7, 1.72], "H 53": [-0.09, 0.14, 0.22], "F 55": [0.1, -0.11, 0.28], "F 56": [-1.42, 0.72, 5.3], "H 57": [-0.09, 0.19, 0.02], "Ge 70": [-0.2, -0.23, 0.05], "Ge 74": [-0.22, 0.0, 0.01], "Ge 77": [-0.07, 0.13, 0.2], "H 79": [-0.15, 0.09, 0.21], "H 83": [-0.19, 0.1, -0.01]}}, "run_times": ["r²SCAN relaxation in VASP (84 atoms): 684 s on 32 vCPUs (AMD EPYC).", "single point in VASP (r²SCAN), 9 runs (81 to 84 atoms): 46 to 655 s each on 32 vCPUs (AMD EPYC, Intel Xeon).", "single points of a free atom or molecule in VASP, in several spin states (r²SCAN), 6 runs (2 to 3 atoms): 48 to 75 s each on 16 vCPUs (AMD EPYC, Intel Xeon).", "a leg of a r²SCAN trajectory in VASP, 28 runs (84 atoms): 945 to 4,978 s each on 32 vCPUs (AMD EPYC).", "single points in VASP (r²SCAN, r²SCAN+rVV10, PBEsol, RPBE), 2 runs (82 to 84 atoms): 218 to 364 s each on 32 vCPUs (AMD EPYC, Intel Xeon).", "single points of a free atom or molecule in VASP, in several spin states (r²SCAN, r²SCAN+rVV10, PBEsol, RPBE) (2 atoms): 105 s on 16 vCPUs (AMD EPYC).", "r²SCAN single point in VASP, with Bader's charges by critic2 (84 atoms): 130 s on 32 vCPUs (AMD EPYC).", "single points in VASP (r²SCAN, HSE06), 2 runs (82 to 84 atoms): 939 to 2,057 s each on 32 vCPUs (AMD EPYC).", "single points of a free atom or molecule in VASP, in several spin states (r²SCAN, HSE06) (2 atoms): 106 s on 16 vCPUs (Intel Xeon)."]}